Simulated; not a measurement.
{"formula": "Sr2FeScAsO3", "space_group": "P4/nmm", "property": "band gap and magnetic moments under pressure", "method": {"name": "r²SCAN, from cells of slightly less and more volume with the shape and atoms relaxed, at 0 K", "program": "dft", "known_error": "In our tests of r²SCAN on nine mostly stiff crystals without moments, the gap's dE/d ln V was on average 1.0 eV from the measured one and its dE/dP 7 meV per GPa, though a soft crystal's error per GPa can be many times that, and those tests say nothing of a magnet's slopes."}, "notes": ["The remaining notes are on the crystal's structure and ground state.", "In square sheets of Fe in tetrahedra, r²SCAN gives moments that are too large, and often a gap. Real crystals with such sheets are mostly metals, with smaller moments or, as in FeSe and LiFeAs, no magnetic order.", "r²SCAN can choose the wrong magnetic order, or give one to a crystal that really has none."], "caution": "The crystal's structure or ground state is in some doubt; see the notes after the results.", "structure": {"origin_choice": 2, "cell": {"a": 4.063, "c": 15.862}, "sites": [["Sr", "2c", 0.25, 0.25, 0.191], ["Sr", "2c", 0.25, 0.25, 0.4147], ["Fe", "2a", 0.75, 0.25, 0], ["Sc", "2c", 0.25, 0.25, 0.6907], ["As", "2c", 0.25, 0.25, 0.9126], ["O", "2c", 0.25, 0.25, 0.5661], ["O", "4f", 0.75, 0.25, 0.2889]], "relaxed_in": "r²SCAN", "starting_structure": "a calculated one from the Materials Project"}, "values": {"gap_slope_with_pressure_meV_per_GPa": -17.5, "gap_slope_with_log_volume_eV": 1.56, "least_direct_gap_slope_with_log_volume_eV": 1.91, "log_moment_slope_with_log_volume": 0.52, "hydrostatic_bulk_modulus_GPa": 88.7}, "ground_state": {"method": "r²SCAN", "program": "dft", "energy_above_hull_meV_per_atom": 0, "band_gap_eV": 0.55, "magnetic_order": "antiferromagnetic"}, "notes_on_the_results": {"notes": ["With 2% less and more volume (steps of 0.02 in ln V), and the shape and atoms relaxed, in the same magnetic order, the pressure changes by +1.85 and −1.70 GPa, which is a bulk modulus of 88.7 GPa. Each 1% of volume changes a by 0.25% and c by 0.50%.", "The r²SCAN gap changes by −32 meV when squeezed and by +30 meV when stretched, so dE/d ln V is 1.56 eV and dE/dP is −17.5 meV per GPa.", "The least direct gap changes by −40 meV when squeezed and by +37 meV when stretched, so its dE/d ln V is 1.91 eV and its dE/dP is −21.6 meV per GPa.", "The integral of the spin density's size, which is 0.41 μB per atom, changes by −1.09% when squeezed and by +1.01% when stretched, so d ln m/d ln V is 0.52.", "The remaining notes are on the crystal's structure and ground state.", "In its magnetic order, a distortion strains the crystal by up to 0.5%, which is averaged out in the structure that is given."]}, "run_times": {"this_property": ["r²SCAN relaxation in a fixed cell, 6 runs (32 atoms, 80 k-points, spin-polarised): from 68 s (1 step) to 4.2 min (5 steps) on 16 vCPUs (Intel Xeon), summing to 14 min.", "r²SCAN single point with band energies, 3 runs (32 atoms, 80 k-points, spin-polarised): from 55 s (bands at 45 k-points) to 80 s (bands at 26 k-points) on 16 vCPUs (Intel Xeon), summing to 3.5 min.", "Together these used 4.8 vCPU-hours."]}}